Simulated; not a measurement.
{"formula": "BaSr2Mg2In2", "space_group": "R-3m", "property": "orbital make-up of the electronic states", "method": {"name": "r²SCAN, with Löwdin's projections of the states", "program": "our DFT code", "known_error": "In our tests on 61 crystals, our DFT code and VASP agreed within 0.05 eV on a centre and 1 point on a share nine times in ten, but another choice of orbitals often changes a share by 10 to 60% of itself, and typically moves a centre by 0.1 eV, or by 0.3 for an early metal's d and 0.7 for a metal's p."}, "notes": ["Our DFT code projects the states on free atoms' orbitals, made orthogonal by Löwdin's method, and our own script averages over energy, so counts and shares are approximate.", "A shell's centre is the mean energy of the middle 80% of its filled states, over all its element's atoms, and its marks are the means around their 10% and 90% points. Its count includes its share of the bonds, so a formally empty shell has one too.", "Energies are from the Fermi level, and states are counted down to −17 eV. A shell may have gaps between its marks, so its centre is a mean and needn't be a level. Weight in a distant band can pull a mark far out, and the centre too.", "Densities of states are of both spins, and are converged to about 5%, except beside narrow peaks and in dips. Those at the Fermi level are averaged over about 0.1 eV, so beside a steep edge they take in its tail.", "The rest of the states lies in shells that aren't named, such as most elements' outer s, or in no orbital, as between the atoms. Most metals' empty p shells aren't projected on, so their neighbours' counts and shares take in part of that weight.", "The empty d shells of Ba and Sr are projected on for the shares, and not for the counts.", "The d shells of Ba and Sr are wide enough to take in part of the neighbours' states, so their weight at the Fermi level can be too high.", "These states are calculated without spin–orbit coupling, which would split Ba 5p and In 5p."], "structure": {"cell": {"a": 5.233, "c": 32.042}, "sites": [["Ba", "3a", 0, 0, 0], ["Sr", "6c", 0, 0, 0.1286], ["Mg", "6c", 0, 0, 0.4072], ["In", "6c", 0, 0, 0.2535]], "relaxed_in": "r²SCAN", "starting_structure": "a calculated one from the Alexandria database"}, "values": {"filled_shells": {"Ba 5p": {"electrons_per_atom": 6.0, "centre_eV": -14.18, "lower_mark_eV": -14.3, "upper_mark_eV": -14.1}, "In 5s": {"electrons_per_atom": 1.6, "centre_eV": -5.2, "lower_mark_eV": -5.9, "upper_mark_eV": -2.8}, "In 5p": {"electrons_per_atom": 3.9, "centre_eV": -1.07, "lower_mark_eV": -2.8, "upper_mark_eV": -0.3}}, "states_at_the_fermi_level_per_eV_per_atom": 0.31, "mean_states_per_eV_per_atom_in_ranges_from_the_fermi_level": {"−1.5 to 0 eV": 0.73, "−0.3 to 0 eV": 0.72, "0 to 0.3 eV": 0.35, "0 to 1.5 eV": 0.54}, "shares_at_the_fermi_level_percent": {"Sr 4d": 41, "In 5p": 31, "Ba 5d": 14, "In 5s": 1, "the rest": 13}, "states_at_the_fermi_level_per_eV_per_atom_of_its_element": {"Ba 5d": 0.31, "Sr 4d": 0.45, "In 5s": 0.008, "In 5p": 0.34}}, "ground_state": {"method": "r²SCAN", "program": "our DFT code", "energy_above_hull_meV_per_atom": 39, "magnetic_order": "none"}, "notes_on_the_results": {"notes": ["Within 1.5 eV of the Fermi level the density of states, per eV and atom and averaged over about 0.1 eV, is highest (1.55) at −0.30 eV. It stays above half of that from −0.72 to −0.18 eV. Within 1.5 eV of the Fermi level it is lowest (0.31) at −0.05 eV."]}, "run_times": {"this_property": ["Our DFT code, r²SCAN single point with density of states, 2 runs (7 atoms, 8×8×8 k-mesh, 15×15×15 k-mesh for the density of states): 29 to 34 s each on 16 vCPUs (AMD EPYC).", "Of these, the runs added for the analysis of the shells (methods run: r²SCAN) used 7.7 vCPU-minutes.", "Of these, the runs added for the analysis of the Fermi level (methods run: r²SCAN) used 9.1 vCPU-minutes.", "A calculation may also rest on runs that weren't added for it."]}}